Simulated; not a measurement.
{"formula": "AuCr(SO4)2", "space_group": "C2/m", "property": "electric field gradients and quadrupole couplings", "method": {"name": "r²SCAN+U (U = 1 eV on Cr)", "program": "dft", "known_error": "These runs use the DFT code's usual PAW data, as the ground state did."}, "notes": ["The gradients are for atoms at rest. Vzz is the tensor's principal value of largest size. A coupling is the size of eQVzz/h, for the isotope's tabulated quadrupole moment Q (Stone, IAEA, INDC(NDS)-0833, 2021). A site's number counts its element's sites in the structure's order.", "Spin–orbit coupling is left out, which can move the gradients at and beside Au. In our tests it moved some heavy elements' by next to nothing, and Bi's in Bi₂Se₃ by over half.", "The gradients are those of the magnetic state, whose order, uneven filling of the orbitals or slight distortion can give a site a gradient or an asymmetry that the structure's symmetry forbids. Where it makes a site's atoms differ, the largest is given. An NQR line leaves out the hyperfine field of that order, which would split it.", "The remaining notes are on the crystal's structure and ground state.", "In our tests on oxides, the gap in r²SCAN with a U missed measured ones by 0.5 eV on average, and was about as often too wide as too narrow.", "With spin–orbit coupling a gap in r²SCAN+U is usually too narrow, so it needn't be nearer the real one than the gap without.", "r²SCAN+U can choose the wrong magnetic order, or give one to a crystal that really has none."], "values": {"sites": {"Au": {"Vzz_1e21_V_per_m2": -24.0, "asymmetry": 0.11, "Vzz_axis": "towards a neighbouring O", "isotope": "197Au", "quadrupole_coupling_size_MHz": 317, "highest_NQR_line_MHz": 159}, "Cr": {"Vzz_1e21_V_per_m2": 1.13, "asymmetry": 0.37, "isotope": "53Cr", "quadrupole_coupling_size_MHz": 4.11, "highest_NQR_line_MHz": 2.1}, "S": {"Vzz_1e21_V_per_m2": 1.8, "asymmetry": 0.7, "isotope": "33S", "quadrupole_coupling_size_MHz": 3.03, "highest_NQR_line_MHz": 1.63}, "O1": {"Vzz_1e21_V_per_m2": 14.8, "asymmetry": 0.18, "isotope": "17O", "quadrupole_coupling_size_MHz": 9.14, "highest_NQR_line_MHz": 2.72}, "O2": {"Vzz_1e21_V_per_m2": 15.1, "asymmetry": 0.37, "isotope": "17O", "quadrupole_coupling_size_MHz": 9.37, "highest_NQR_line_MHz": 2.74}, "O3": {"Vzz_1e21_V_per_m2": 14.5, "asymmetry": 0.25, "isotope": "17O", "quadrupole_coupling_size_MHz": 8.95, "highest_NQR_line_MHz": 2.65}}}, "structure": {"cell": {"a": 8.336, "b": 5.16, "c": 8.031, "beta": 100.57}, "sites": [["Au", "2a", 0, 0, 0], ["Cr", "2c", 0, 0, 0.5], ["S", "4i", 0.3206, 0, 0.3039], ["O", "4i", 0.2138, 0, 0.4304], ["O", "4i", 0.2352, 0, 0.127], ["O", "8j", 0.0736, 0.2673, 0.6729]], "relaxed_in": "r²SCAN+U (U = 1 eV on Cr)", "starting_structure": "a calculated one from the Alexandria database"}, "ground_state": {"method": "r²SCAN+U", "program": "dft", "energy_above_hull_meV_per_atom": 63, "magnetic_order": "antiferromagnetic"}, "notes_on_the_results": {"notes": ["By Löwdin's projections in the DFT code, Au's d orbitals hold 9.65 electrons, and dxy + dx²−y² − (dxz + dyz)/2 − dz² is +0.33, with z along the axis of Vzz. These counts move charge from anions to cations, so they compare only between sites with like neighbours, and to about 0.03 electron. A positive imbalance makes Vzz more positive, but uneven p orbitals, which aren't counted, often outweigh it.", "The gradient at Au is less sure than the known error says. Those of linear gold(I) were 11 to 38% too small, and those of square-planar gold(III) up to 1.9 mm/s off, most of all where the measured one is near zero."]}, "run_times": {"this_property": ["r²SCAN+U single point with electric field gradients (24 atoms, 128 k-points, spin-polarised): 26 s on 16 vCPUs (Intel Xeon).", "r²SCAN+U single point (24 atoms, 128 k-points, spin-polarised): 38 s on 16 vCPUs (AMD EPYC).", "Together these used 17 vCPU-minutes."]}}